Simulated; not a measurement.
{"formula": "Sc3B4", "space_group": "Immm", "property": "orbital make-up of the electronic states", "method": {"name": "r²SCAN, with Löwdin's projections of the states", "program": "our DFT code", "known_error": "In our tests on 61 crystals, our DFT code and VASP agreed within 0.05 eV on a centre and 1 point on a share nine times in ten, but another choice of orbitals often changes a share by 10 to 60% of itself, and typically moves a centre by 0.1 eV, or by 0.3 for an early metal's d and 0.7 for a metal's p."}, "notes": ["Our DFT code projects the states on free atoms' orbitals, made orthogonal by Löwdin's method, and our own script averages over energy, so counts and shares are approximate.", "A shell's centre is the mean energy of the middle 80% of its filled states, over all its element's atoms, and its marks are the means around their 10% and 90% points. Its count includes its share of the bonds, so a formally empty shell has one too.", "Energies are from the Fermi level, and states are counted down to −17 eV. A shell may have gaps between its marks, so its centre is a mean and needn't be a level. Weight in a distant band can pull a mark far out, and the centre too.", "Densities of states are of both spins, and are converged to about 5%, except beside narrow peaks and in dips. Those at the Fermi level are averaged over about 0.1 eV, so beside a steep edge they take in its tail.", "The rest of the states lies in shells that aren't named, such as most elements' outer s, or in no orbital, as between the atoms. Most metals' empty p shells aren't projected on, so their neighbours' counts and shares take in part of that weight.", "The d shell of Sc is wide enough to take in part of the neighbours' states, so its weight in the filled states and at the Fermi level can be too high.", "The remaining notes are on the crystal's structure and ground state.", "r²SCAN can give a metal moments that are too large, or that the real one lacks, and can choose the wrong order."], "structure": {"cell": {"a": 3.168, "b": 3.538, "c": 14.931}, "sites": [["Sc", "2a", 0, 0, 0], ["Sc", "4j", 0.5, 0, 0.1793], ["B", "4i", 0, 0, 0.4391], ["B", "4j", 0.5, 0, 0.3792]], "relaxed_in": "r²SCAN", "starting_structure": "a calculated one from the Alexandria database"}, "values": {"filled_shells": {"Sc 3d": {"electrons_per_atom": 1.8, "centre_eV": -2.01, "lower_mark_eV": -6.7, "upper_mark_eV": -0.2}, "B 2p": {"electrons_per_atom": 2.6, "centre_eV": -3.23, "lower_mark_eV": -7.6, "upper_mark_eV": -1.1}}, "states_at_the_fermi_level_per_eV_per_atom": 0.41, "mean_states_per_eV_per_atom_in_ranges_from_the_fermi_level": {"−1.5 to 0 eV": 0.44, "−0.3 to 0 eV": 0.46, "0 to 0.3 eV": 0.36, "0 to 1.5 eV": 0.38}, "shares_at_the_fermi_level_percent": {"Sc 3d": 76, "B 2p": 17, "the rest": 7}, "states_at_the_fermi_level_per_eV_per_atom_of_its_element": {"Sc 3d": 0.72, "B 2p": 0.12}}, "ground_state": {"method": "r²SCAN", "program": "our DFT code", "energy_above_hull_meV_per_atom": 67, "magnetic_order": "ferromagnetic"}, "notes_on_the_results": {"notes": ["Within 1.5 eV of the Fermi level the density of states, per eV and atom and averaged over about 0.1 eV, is highest (0.61) at −1.30 eV. Within 1.5 eV of the Fermi level it is lowest (0.25) at the upper end of that range."]}, "run_times": {"this_property": ["Our DFT code, r²SCAN single point with density of states, 2 runs (7 atoms, 11×11×11 k-mesh, 21×21×21 k-mesh for the density of states, spin-polarised): 52 to 60 s each on 16 vCPUs (AMD EPYC)."]}}